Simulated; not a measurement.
{"formula": "RhPb", "space_group": "P6/mmm", "property": "relaxed structure and ground state", "method": {"name": "r²SCAN+D3", "program": "dft", "in_general": "The crystal is relaxed with density functional theory in a plane-wave PAW code, using r²SCAN+D3, with spin. That is r²SCAN, a meta-GGA functional, with the D3(BJ) correction for dispersion forces. DFT starts from a learned potential's guess (PET-MAD or PET-OMat) where that lies near the starting structure, and from the starting structure too where the guess goes far. A few collinear magnetic orders are tried wherever a moment survives, and the relaxation keeps the starting symmetry unless such an order lowers it. All this is at 0 K, for perfectly ordered crystals, without zero-point energy, spin–orbit coupling or a Hubbard U. D3 adds an attraction between pairs of atoms, whose strength goes by their elements and their numbers of neighbours. It is used with Becke–Johnson damping and without its three-body term. D4 has one, but its pair terms differ too, since they depend on charges and have other fitted numbers. In the binding between layers, chains or molecules, that difference outweighed the triples in about half of 38 crystals that we compared. For some elements the pairs' strength can change abruptly with the number of neighbours, which put steps of up to 75 meV per atom in the energies of their measured crystals as we scaled the cells. Such steps turned up with Cr, Mn, Fe, Co, Ni, Ge, Mo, Tc, Ru, Pd, In, Sn, W, Re, Tl and Pb, though seldom with some of them."}, "notes": ["The dispersion term of r²SCAN+D3 can change abruptly with an atom's number of neighbours. As we scaled measured crystals' cells, this put steps of up to 6 meV per atom in the energies of some with Pb. We didn't check this crystal or its elements' references for such a step. One could make its cell and energy wrong."], "structure": {"cell": {"a": 5.677, "c": 4.436}, "sites": [["Rh", "3f", 0.5, 0, 0], ["Pb", "1a", 0, 0, 0], ["Pb", "2d", "1/3", "2/3", 0.5]], "relaxed_in": "r²SCAN+D3", "starting_structure": "a measured one from the Crystallography Open Database", "before_relaxation": {"space_group": "P6/mmm", "cell": {"a": 5.678, "c": 4.428}, "sites": [["Rh", "3f", 0.5, 0, 0], ["Pb", "1a", 0, 0, 0], ["Pb", "2d", "1/3", "2/3", 0.5]]}}, "values": {"volume_Å3_per_atom": 20.63, "density_g_per_cm3": 12.48, "formation_energy_eV_per_atom": -0.138, "band_gap_eV": 0.0, "magnetic_order": "none"}, "measured": ["Measured at an unlisted temperature: a = 5.678 Å and c = 4.428 Å (Zeitschrift für Metallkunde 63, 751, 1972; COD 1537877). The relaxed volume is 0.1% larger."], "notes_on_the_results": {"notes": ["Relaxed RhPb: space group P6/mmm, 6 atoms in the primitive cell, 20.63 Å³ per atom, 12.48 g/cm³", "Neighbours: Rh has 6 Pb (4 at 2.76 and 2 at 2.84 Å) and 4 Rh at 2.84 Å. Pb1 has 6 Rh at 2.84 Å. Pb2 has 6 Rh at 2.76 Å and 3 Pb at 3.28 Å.", "Formation energy: −0.138 eV per atom, from fcc Rh (space group Fm-3m) and fcc Pb (space group Fm-3m).", "Magnetism: no moments. No lower state came from starting with parallel spins.", "Band gap (r²SCAN+D3): none, so it is a metal. The density of states at the Fermi level, averaged over about 0.1 eV, is 0.31 per eV per atom."]}, "run_times": {"this_calculation": ["r²SCAN+D3 single point, 5 runs (6 atoms): from 6 s (80 k-points, spin-polarised) to 14 s (288 k-points, spin-polarised, light settings) on 4 vCPUs (AMD EPYC), summing to 48 s.", "r²SCAN+D3 relaxation (6 atoms, 441 k-points, 5 steps): 10 s on 4 vCPUs (AMD EPYC).", "r²SCAN+D3 relaxation (6 atoms, 891 k-points, 4 steps): 5 s on 16 vCPUs (AMD EPYC).", "r²SCAN+D3 single point with band energies (6 atoms, 441 k-points, bands at 166 k-points): 17 s on 4 vCPUs (Intel Xeon).", "s-dftd3, D3 dispersion energies at several volumes (6 atoms): 1 s on 4 vCPUs (AMD EPYC).", "Together these used 6.4 vCPU-minutes."]}}